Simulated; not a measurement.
{"material": "amorphous Hf₄₈Al₄₀La₁₂ oxide", "family": "amorphous high-κ oxides", "design": {"base": "Hf", "second": "Al", "second_percent": 40, "third": "La", "third_percent": 12, "fourth": null, "fourth_percent": 0, "nitrogen": 0}, "nominal_atomic_percent": {"Al": 14.6, "Hf": 17.52, "La": 4.38, "O": 63.5}, "method": "One cell of this glass, which learned potentials quenched from the melt and DFT then relaxed. One cell's values scatter about the glass's. Springs kept the hot anions from pairing. So fast a quench leaves more disorder than a real glass has, and the composition may really crystallise or unmix. VASP then calculated the cells in r²SCAN+rVV10 at one k-point, without spin. A cell counts as relaxed if no force is over 0.15 eV/Å. A learned potential proposes how the ions follow a strain or a field, and directions in which it slides are pinned. That can leave one cell's modulus a fifth too high. The moduli are Voigt's averages, an upper bound. Neighbours are counted within 1.32 times the cation's usual distance to its three nearest anions, and their means are over the cations. The mean bond length averages each kind of bond's median. The formation energy is from the elements' crystals and molecules, whose runs had their own cutoff and k-meshes, with no correction. The electrons' responses are plain r²SCAN's. The spectrum is of independent electrons on a finer mesh, with the empty bands raised by HSE06's shift. Tauc's line is fitted where α is 30,000 to 200,000 per cm, and no gap is given where it ends well below the cells' lowest transitions. The index is at 633 nm, from ε∞ in a finite field, with that spectrum's dispersion.", "check_against_measurements": {"summary": "Against measurements on dense films and bulk glasses of oxides and oxynitrides, this method's mean error, and its root-mean-square error in a change, were: density 1% low and 5% (45 cases); Young's modulus 18% low and 21% (29 cases); index 1% high and 3% (34 cases); dielectric constant κ 3% low and 37% (76 cases); Tauc gap 13% low and 23% (31 cases, and 1 with no value). Over amorphous materials of all sorts, they were 1% high and 2% for 50 bond lengths, and 1% high and 13% for 53 coordination numbers. No formation energy or thermal conductivity was compared.", "properties": {"density": {"bar": "met", "least_change_taken_as_resolved": "12%"}, "Young's modulus": {"bar": "missed, with an error in a change of 21% (23% among films), against a bar of 11% and 64% for predicting no change", "least_change_taken_as_resolved": "26%"}, "refractive index": {"bar": "missed, with an error in a change of 4.1% among films, against a bar of 3.5% and 19% for predicting no change", "least_change_taken_as_resolved": "7%"}, "dielectric constant κ": {"bar": "missed, with an error in a change of 37% (45% among films), against a bar of 15% and 90% for predicting no change", "least_change_taken_as_resolved": "57%"}, "Tauc gap": {"bar": "missed, with an error in a change of 23%, against a bar of 9% and 39% for predicting no change", "least_change_taken_as_resolved": "26%"}, "mean bond length": {"bar": "missed, with an error in a change of 2.7% among films, against a bar of 2% and 22% for predicting no change", "least_change_taken_as_resolved": "4%"}, "mean coordination number": {"bar": "missed, with an error in a change of 13% (15% among films), against a bar of 10% and 69% for predicting no change", "least_change_taken_as_resolved": "17%"}}}, "atoms_in_the_cell": {"Al": 14, "Hf": 18, "La": 4, "O": 63}, "density_g_per_cm3": 7.01, "youngs_modulus_gpa": 148.787, "mean_coordination": 5.667, "mean_bond_length_angstrom": 2.064, "formation_energy_ev_per_atom": -3.557, "static_dielectric_constant": 16.294, "refractive_index": 1.948, "tauc_gap_ev": 5.725, "bulk_modulus_gpa": 137.758, "shear_modulus_gpa": 56.359, "electronic_dielectric_constant": 3.7, "hse06_gap_between_levels_at_gamma_ev": 5.381, "failures": [], "structure_from_the_learned_potential": {"cubic_cell_side_angstrom": 10.705, "positions_angstrom": {"Al": [[7.659, 8.826, 2.129], [9.475, 2.253, 6.409], [9.53, 9.31, 10.103], [3.834, 2.985, 10.044], [9.494, 5.795, 2.126], [7.991, 5.31, 7.062], [2.195, 9.017, 1.683], [5.401, 5.331, 0.195], [0.484, 6.863, 0.228], [8.367, 6.316, 9.723], [1.886, 2.235, 4.772], [10.137, 0.689, 8.595], [2.167, 9.06, 9.168], [4.535, 2.451, 3.713]], "Hf": [[9.646, 2.67, 3.064], [4.119, 7.359, 6.234], [7.404, 8.835, 7.664], [2.162, 1.55, 7.951], [2.423, 5.656, 8.576], [0.31, 4.883, 5.581], [10.051, 3.861, 10.156], [5.144, 0.181, 8.509], [7.904, 0.771, 0.718], [10.487, 10.369, 3.98], [1.166, 7.445, 3.974], [1.083, 1.514, 0.705], [7.111, 2.9, 8.923], [4.646, 7.973, 3.088], [4.625, 3.674, 6.806], [3.362, 10.229, 5.106], [8.632, 7.702, 4.534], [5.075, 7.909, 9.822]], "La": [[6.893, 0.089, 4.622], [4.561, 0.406, 1.191], [2.595, 4.878, 2.192], [6.49, 5.137, 3.695]], "O": [[0.599, 2.304, 9.501], [6.654, 7.96, 3.361], [5.0, 5.456, 1.893], [1.169, 10.467, 8.727], [3.084, 3.609, 8.573], [3.848, 9.498, 9.505], [2.713, 7.369, 2.478], [0.761, 9.083, 2.718], [1.575, 0.499, 4.768], [5.46, 3.723, 10.192], [1.602, 8.256, 0.035], [7.934, 9.036, 5.788], [6.663, 6.456, 10.329], [6.582, 10.358, 2.037], [6.413, 9.369, 9.399], [8.694, 9.66, 3.388], [7.662, 6.168, 5.477], [9.154, 5.433, 0.433], [5.452, 2.152, 7.851], [8.158, 6.906, 8.008], [2.486, 8.273, 5.304], [0.898, 5.262, 7.365], [3.799, 5.497, 6.988], [6.354, 10.511, 7.008], [8.614, 1.819, 7.935], [8.689, 7.282, 2.443], [0.478, 6.302, 1.943], [5.273, 2.31, 2.194], [8.797, 4.483, 3.051], [4.648, 0.945, 4.582], [4.638, 6.452, 4.506], [9.176, 1.334, 4.885], [3.495, 9.711, 2.964], [5.484, 7.778, 7.641], [6.401, 1.144, 10.071], [8.098, 1.724, 2.424], [1.02, 5.379, 10.111], [9.973, 0.36, 10.497], [9.8, 7.572, 10.076], [9.117, 9.816, 8.455], [2.208, 10.64, 0.912], [4.94, 8.966, 5.07], [10.701, 3.313, 1.337], [2.694, 2.887, 0.687], [10.496, 8.669, 5.032], [2.752, 2.627, 6.258], [10.165, 6.316, 4.525], [3.597, 1.317, 9.525], [5.251, 3.55, 4.904], [4.903, 8.35, 1.066], [2.559, 7.639, 8.121], [3.422, 0.105, 7.116], [2.85, 2.863, 3.486], [0.246, 1.513, 7.103], [0.366, 3.094, 4.63], [4.0, 6.058, 10.026], [0.152, 1.083, 2.49], [8.32, 9.413, 0.617], [6.514, 4.346, 7.406], [1.845, 5.528, 4.404], [8.583, 4.625, 8.849], [8.462, 2.632, 10.511], [9.19, 4.036, 6.271]]}}, "structure_relaxed_by_dft": {"cubic_cell_side_angstrom": 10.688, "positions_angstrom": {"Al": [[7.649, 8.805, 2.122], [9.462, 2.253, 6.402], [9.517, 9.299, 10.085], [3.83, 2.978, 10.025], [9.477, 5.783, 2.122], [7.971, 5.3, 7.048], [2.194, 9.002, 1.683], [5.399, 5.326, 0.193], [0.482, 6.85, 0.229], [8.359, 6.307, 9.704], [1.881, 2.229, 4.766], [10.122, 0.692, 8.573], [2.159, 9.047, 9.155], [4.529, 2.46, 3.709]], "Hf": [[9.631, 2.659, 3.061], [4.116, 7.342, 6.212], [7.389, 8.825, 7.643], [2.159, 1.55, 7.941], [2.425, 5.646, 8.564], [0.305, 4.866, 5.57], [10.037, 3.854, 10.13], [5.137, 0.177, 8.498], [7.885, 0.773, 0.72], [10.468, 10.351, 3.981], [1.159, 7.429, 3.967], [1.068, 1.507, 0.699], [7.09, 2.896, 8.92], [4.638, 7.959, 3.078], [4.617, 3.666, 6.809], [3.352, 10.208, 5.105], [8.617, 7.689, 4.526], [5.063, 7.899, 9.799]], "La": [[6.883, 0.1, 4.604], [4.539, 0.433, 1.215], [2.588, 4.866, 2.178], [6.475, 5.117, 3.677]], "O": [[0.599, 2.304, 9.472], [6.648, 7.923, 3.347], [4.982, 5.473, 1.888], [1.161, 10.451, 8.719], [3.085, 3.607, 8.555], [3.839, 9.484, 9.484], [2.706, 7.356, 2.47], [0.763, 9.068, 2.721], [1.574, 0.494, 4.754], [5.453, 3.717, 10.175], [1.602, 8.24, 0.04], [7.935, 9.036, 5.774], [6.658, 6.451, 10.315], [6.559, 10.328, 2.035], [6.409, 9.348, 9.385], [8.677, 9.641, 3.38], [7.63, 6.158, 5.469], [9.143, 5.425, 0.432], [5.444, 2.141, 7.844], [8.139, 6.895, 7.99], [2.487, 8.259, 5.29], [0.901, 5.22, 7.363], [3.805, 5.493, 6.983], [6.336, 10.494, 6.986], [8.609, 1.817, 7.932], [8.698, 7.279, 2.44], [0.478, 6.286, 1.945], [5.29, 2.353, 2.195], [8.786, 4.476, 3.053], [4.627, 0.937, 4.537], [4.626, 6.427, 4.486], [9.161, 1.33, 4.88], [3.482, 9.692, 2.958], [5.472, 7.77, 7.63], [6.375, 1.134, 10.062], [8.077, 1.714, 2.436], [1.029, 5.366, 10.105], [9.954, 0.371, 10.482], [9.782, 7.56, 10.052], [9.102, 9.803, 8.441], [2.202, 10.618, 0.904], [4.937, 8.947, 5.057], [10.681, 3.302, 1.336], [2.688, 2.876, 0.681], [10.488, 8.654, 5.031], [2.756, 2.621, 6.246], [10.144, 6.307, 4.534], [3.59, 1.314, 9.509], [5.256, 3.538, 4.908], [4.877, 8.349, 1.056], [2.555, 7.628, 8.11], [3.419, 0.103, 7.1], [2.843, 2.854, 3.474], [0.251, 1.51, 7.078], [0.361, 3.081, 4.624], [3.996, 6.042, 10.009], [0.151, 1.072, 2.482], [8.313, 9.402, 0.619], [6.499, 4.338, 7.409], [1.839, 5.508, 4.397], [8.572, 4.618, 8.833], [8.438, 2.63, 10.507], [9.161, 4.029, 6.255]]}}, "run_times": ["melt and quench on the learned potential PET-MAD-S 1.6 (with VASP's single points, to correct its pressure), 6 runs (96 to 101 atoms): 5,399 to 7,062 s each on 4 vCPUs (AMD EPYC).", "r²SCAN+rVV10 relaxation in VASP, 6 runs (96 to 101 atoms): 299 to 5,602 s each on 16 vCPUs (AMD EPYC, Intel Xeon).", "r²SCAN response to a field in VASP, 4 runs (96 to 101 atoms): 943 to 2,367 s each on 16 vCPUs (AMD EPYC, Intel Xeon).", "r²SCAN+rVV10 force constants in VASP, 4 runs (96 to 101 atoms): 658 to 1,831 s each on 16 vCPUs (AMD EPYC).", "r²SCAN+rVV10 elastic constants in VASP, 6 runs (96 to 101 atoms): 1,105 to 2,067 s each on 16 vCPUs (AMD EPYC, Intel Xeon).", "HSE06 levels in VASP, 4 runs (96 to 101 atoms): 240 to 311 s each on 16 vCPUs (AMD EPYC).", "r²SCAN optical spectrum in VASP, 4 runs (96 to 101 atoms): 717 to 922 s each on 16 vCPUs (AMD EPYC, Intel Xeon)."]}